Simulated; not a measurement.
{"formula": "Rb2ZnGeSe4", "space_group": "I-42m", "property": "refractive index and optical absorption", "method": {"name": "r²SCAN+rVV10 by independent particles, moved to HSE06's gap, without excitons, local fields, phonons or spin–orbit coupling", "program": "dft", "known_error": "In our tests on 54 crystals with direct gaps over 1.2 eV, it missed the refractive index measured below the gap by 3% on average, while Abbe numbers were about a quarter too high, and absorption near the edge was often only half the measured."}, "notes": ["The onsets share the error of HSE06's gap. In our tests on 150 semiconductors to which it gave 1 to 4 eV, HSE06 missed the measured gap by 0.3 eV on average, and was up to about 1 eV too narrow in ionic ones.", "Coordinates of k are in the reciprocal axes of the conventional cell.", "The remaining notes are on the crystal's structure and ground state.", "The gap in r²SCAN+rVV10 is typically 20 to 30% too narrow, by our tests."], "values": {"refractive_index_at_long_wavelengths": 2.27, "electronic_permittivity": 5.16, "refractive_index_at_589_nm": 2.4, "refractive_index_at_589_nm_by_polarisation": {"across c": 2.31, "along c": 2.56}, "birefringence_at_long_wavelengths": 0.213, "birefringence_at_589_nm": 0.248, "abbe_number": 12, "onset_of_direct_absorption_at_1_per_μm_eV": 3.28, "onset_above_band_gap_eV": 0.62, "onset_of_direct_absorption_at_10_per_μm_eV": 3.46, "direct_absorption_at_589_nm_per_μm": 0, "efficiency_of_an_ideal_solar_cell_0.5_μm_thick_by_direct_absorption_percent": 1.9}, "structure": {"cell": {"a": 8.183, "c": 6.58}, "sites": [["Rb", "4c", 0, 0.5, 0], ["Zn", "2a", 0, 0, 0], ["Ge", "2b", 0, 0, 0.5], ["Se", "8i", 0.156, 0.156, 0.2638]], "relaxed_in": "r²SCAN+rVV10", "starting_structure": "a calculated one, made by putting other elements into a structure from the Materials Project or the Crystallography Open Database and relaxing it with the learned potential PET-OMat"}, "ground_state": {"method": "r²SCAN+rVV10", "program": "dft", "energy_above_hull_meV_per_atom": 7, "magnetic_order": "none"}, "notes_on_the_results": {"notes": ["Every transition is moved up by 0.66 eV, which makes the least direct gap 3.04 eV, as in HSE06. The band gap in HSE06 is 2.66 eV, and without phonons nothing is absorbed between the two.", "The transition across r²SCAN+rVV10's least direct gap, at the zone-boundary point k = (1, 0, 0), is forbidden or nearly so: its Kane energy 2|p|²/m is under 0.01 eV. The first transition at that point whose mean Kane energy is 1 eV or more lies 2.15 eV higher.", "Some polarisation reaches 1 per μm at 3.27 eV, and at 3.36 eV all of them do, a spread of 0.08 eV. By axis, it is first reached at 3.27 eV across c and 3.36 eV along c.", "Up to 10 eV, the mean ε₂, smoothed by 0.1 eV, has peaks of 4.0 at 3.7 eV, 3.7 at 4.3 eV, 9.2 at 5.9 eV and 8.0 at 7.3 eV.", "Sunlight (AM1.5G) offers 4.4 mA/cm² above the band gap of 2.66 eV, of which a film 500 nm thick on a mirror, with no reflection at its front, absorbs 0.9 by direct transitions. With only the radiative loss of a perfect absorber with that gap, a film's efficiency would be 1.9%. With so indirect a gap a real film also absorbs with a phonon's help, as silicon does, and could be far more efficient.", "Spin–orbit coupling, which is left out, narrows the band gap by 0.14 eV, but hardly changes the least direct one."]}, "run_times": {"this_property": ["HSE06 single point with band energies (8 atoms, 45 k-points, bands at 6 k-points): 25 s on 16 vCPUs (Intel Xeon).", "r²SCAN+rVV10 single point with independent-particle optics (8 atoms, 96 k-points, 48-point k-mesh for the optics, 94 bands, k·p interpolation between the k-points): 49 s on 4 vCPUs (Intel Xeon).", "r²SCAN+rVV10 single point with independent-particle optics (8 atoms, 96 k-points, 1 k-point for the optics, 16 empty bands): 40 s on 4 vCPUs (Intel Xeon).", "Together these used 13 vCPU-minutes."]}}